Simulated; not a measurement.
{"formula": "BaGa2O4", "space_group": "Cmc2_1", "property": "piezoelectric response", "method": {"name": "r²SCAN, from the Berry phases and stresses of strained cells, the Born charges and the vibrations at Γ, at 0 K", "program": "dft", "known_error": "In our tests of r²SCAN on three crystals like wurtzite, d₃₃ was 2 to 20% from the measured one, and a soft crystal's coefficients, or those whose electrons' and atoms' parts largely cancel, can be much further off."}, "notes": ["The coefficients are the independent ones of one domain, in Voigt's notation, with x along a and y in the plane of a and b. e is for a held strain, and d for a free crystal.", "The remaining notes are on the crystal's structure and ground state.", "The gap in r²SCAN is typically 20 to 30% too narrow, by our tests."], "values": {"largest_longitudinal_e_C_per_m2": 0.79, "largest_longitudinal_d_pC_per_N": 8.7, "largest_shear_d_pC_per_N": 10.8, "size_of_hydrostatic_d_pC_per_N": 3.3, "largest_longitudinal_g_mV_m_per_N": 85.8, "largest_thickness_coupling_k2_percent": 4.6, "largest_shear_thickness_coupling_k2_percent": 4.4, "largest_clamped_film_e31f_C_per_m2": 0.66, "largest_harvesting_figure_GPa": 4.4, "e_C_per_m2": {"e15": -0.05, "e24": 0.03, "e31": 0.06, "e32": -0.22, "e33": 0.79}, "d_pC_per_N": {"d15": -1.7, "d24": 0.8, "d31": 0.2, "d32": -5.6, "d33": 8.7}, "elastic_constants_GPa": {"C11": 111, "C12": 51.2, "C13": 37.0, "C22": 161, "C23": 77.4, "C33": 140, "C44": 40.2, "C55": 32.5, "C66": 33.9}}, "structure": {"cell": {"a": 8.51, "b": 18.835, "c": 5.337}, "sites": [["Ba", "4a", 0, 0.1195, 0], ["Ba", "4a", 0, 0.37, 0.4643], ["Ga", "8b", 0.2042, 0.2102, 0.4728], ["Ga", "8b", 0.216, 0.0442, 0.4935], ["O", "4a", 0, 0.0525, 0.4845], ["O", "4a", 0, 0.2205, 0.3655], ["O", "8b", 0.2101, 0.3732, 0.8515], ["O", "8b", 0.2116, 0.2107, 0.818], ["O", "8b", 0.2243, 0.4635, 0.324]], "relaxed_in": "r²SCAN", "starting_structure": "a guess, made by putting other elements into another crystal's structure, and relaxing or resizing it with learned potentials"}, "ground_state": {"method": "r²SCAN", "program": "dft", "energy_above_hull_meV_per_atom": 0, "magnetic_order": "none"}, "notes_on_the_results": {"notes": ["The longitudinal e is largest in size along c, at +0.79 C/m². Of that, −0.42 comes from the electrons with the atoms held, and +1.21 from the atoms' shifts.", "A plate's most nearly longitudinal thickness vibration has a coupling k² of up to 4.6%, with the plate's normal along c. Along it, the static permittivity with the cell held is 10.5, and the stiffness against stretching is 140 GPa. A shear thickness vibration's k² is up to 4.4%, with the normal along (x, y, z) = (0.00, 0.58, 0.82). Its motion is along (x, y, z) = (0.00, 0.79, −0.61), with an e of 0.40 C/m² in size and a stiffness at zero field of 36.8 GPa. The static permittivity along that normal is 10.7.", "In a film that its substrate holds in the plane, the transverse coefficient e₃₁,f, which is the charge on its faces for a stretch in the plane, is up to 0.66 C/m² in size, with the film's normal along c. With that normal, e₃₁,f is −0.66 C/m² for a stretch along (x, y, z) = (0.00, 1.00, 0.00), against −0.15 for one across that. Of the −0.66, +0.53 comes from the electrons with the atoms held, and −1.19 from the atoms' shifts. The harvesting figure e₃₁,f²/ε is up to 4.4 GPa, with the normal along c, where the film's relative permittivity is 11.0.", "In size, the largest longitudinal d is 8.7 pC/N, along c. The largest voltage coefficient g of a plate with electrodes on its faces, which is d over the free crystal's permittivity, both along its normal, is 85.8 mV m/N, along c. The largest shear coefficient of any cut is 10.8 pC/N in size, with the field along (x, y, z) = (0.00, 0.58, 0.81), and the shear in a plane that contains the field. The hydrostatic coefficient, which is the polarisation that an equal pressure on all sides gives, is 3.3 pC/N in size. For a field along the polar axis, in whichever sense gives the larger result, the least of the three principal strain coefficients is −5.6 pC/N."]}, "run_times": {"this_property": ["r²SCAN DFPT Γ-point phonons, permittivity and Born charges with their ground state (28 atoms, 24 k-points, further k-points of its own for the field's response): 2.2 min on 16 vCPUs (AMD EPYC).", "r²SCAN single point with Berry-phase polarisation (28 atoms, 45 k-points): 2.0 min on 4 vCPUs (AMD EPYC).", "r²SCAN single point with Berry-phase polarisation, 6 runs (28 atoms, 45 k-points): 51 to 67 s each on 16 vCPUs (AMD EPYC), summing to 6.0 min.", "Together these used 2.3 vCPU-hours."]}}